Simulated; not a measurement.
{"formula": "LaScF6", "space_group": "Fm-3m", "property": "electric field gradients and quadrupole couplings", "method": {"name": "r²SCAN", "program": "dft", "known_error": "In our tests on 74 crystals, 83 quadrupole couplings of various elements lay typically 10% from the measured ones, and within 25% four times in five, though small ones can be far off."}, "notes": ["The gradients are for atoms at rest. Vzz is the tensor's principal value of largest size.", "The remaining notes are on the crystal's structure and ground state.", "The gap of a halide in r²SCAN is typically 25 to 35% too narrow, by our tests."], "structure": {"cell": {"a": 8.708}, "sites": [["La", "4a", 0, 0, 0], ["Sc", "4b", 0.5, 0.5, 0.5], ["F", "24e", 0.2682, 0, 0]], "relaxed_in": "r²SCAN", "starting_structure": "a calculated one from the Alexandria database"}, "values": {"sites": {"La": {"Vzz_1e21_V_per_m2": 0.0}, "Sc": {"Vzz_1e21_V_per_m2": 0.0}, "F": {"Vzz_1e21_V_per_m2": 4.0, "asymmetry": 0.0, "Vzz_axis": "along ⟨100⟩ (towards a neighbouring Sc)"}}}, "ground_state": {"method": "r²SCAN", "program": "dft", "energy_above_hull_meV_per_atom": 98, "magnetic_order": "none"}, "notes_on_the_results": {"notes": ["Among the atoms of F, Vzz lies along 3 different directions.", "By Löwdin's projections, F's p orbital along the axis of Vzz holds 1.82 electrons, and the two across it 1.90 each on average. These counts move charge from anions to cations, so they compare only between sites with like neighbours, and to about 0.03 electron. In our tests an imbalance of under 0.2 electron followed the gradient poorly."]}, "run_times": {"this_property": ["r²SCAN single point with electric field gradients (8 atoms, 6×6×6 k-mesh): 5 s on 4 vCPUs (AMD EPYC).", "r²SCAN single point (8 atoms, 6×6×6 k-mesh): 5 s on 4 vCPUs (AMD EPYC).", "Together these used 40 vCPU-seconds."]}}